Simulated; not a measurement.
{"formula": "CaGa2O4", "space_group": "Pbcm", "property": "Bader charges", "method": {"name": "r²SCAN, with Bader's analysis of the density", "program": "our DFT code", "known_error": "In our tests on over 100 crystals, our DFT code's and VASP's mean charges of an element differed by 0.01 e in the median, and by about 0.3 e at most, in perchlorates, where our DFT code's match a calculation with all the electrons."}, "notes": ["A Bader charge is not an oxidation state: in a salt it's usually smaller, and in an alloy it also counts how the atoms share the space.", "Our own script averages the atoms' charges, and gives any maximum of the density on a bond between two like atoms of a non-metal or metalloid to those atoms.", "The remaining notes are on the crystal's structure and ground state.", "The gap in r²SCAN is typically 20 to 30% too narrow, by our tests."], "values": {"mean_charges_e": {"Ca": 1.61, "Ga": 1.89, "O": -1.35}, "mean_basin_volumes_Å3": {"Ca": 11.2, "Ga": 8.6, "O": 13.5}}, "structure": {"cell": {"a": 3.399, "b": 10.485, "c": 9.242}, "sites": [["Ca", "4d", 0.1665, 0.1495, 0.25], ["Ga", "8e", 0.48, 0.6135, 0.5722], ["O", "4c", 0.2242, 0.25, 0], ["O", "4d", 0.3057, 0.8253, 0.25], ["O", "8e", 0.2948, 0.5476, 0.1039]], "relaxed_in": "r²SCAN", "starting_structure": "a calculated one from the Alexandria database"}, "ground_state": {"method": "r²SCAN", "program": "our DFT code", "energy_above_hull_meV_per_atom": 77, "magnetic_order": "none"}, "notes_on_the_results": {"notes": ["The remaining notes are on the crystal's structure and ground state.", "The crystal lies 77 meV per atom above another structure of this formula, a measured one (COD 2002270) in space group Pna2_1."]}, "run_times": {"this_property": ["Our DFT code, r²SCAN single point with Bader charges (28 atoms, 126 k-points): 14 s on 16 vCPUs (AMD EPYC)."]}}